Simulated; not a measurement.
{"material": "amorphous Si₇₀B₁₈K₁₂ oxide", "family": "silicate glasses and oxynitrides", "design": {"base": "Si", "second": "B", "second_percent": 18, "third": "K", "third_percent": 12, "fourth": null, "fourth_percent": 0, "nitrogen": 0}, "nominal_atomic_percent": {"B": 6.59, "K": 4.4, "O": 63.37, "Si": 25.64}, "method": "One cell of this glass, which learned potentials quenched from the melt and DFT then relaxed. One cell's values scatter about the glass's. Springs kept the hot anions from pairing. So fast a quench leaves more disorder than a real glass has, and the composition may really crystallise or unmix. VASP then calculated the cells in r²SCAN+rVV10 at one k-point, without spin. A cell counts as relaxed if no force is over 0.15 eV/Å. A learned potential proposes how the ions follow a strain or a field, and directions in which it slides are pinned. That can leave one cell's modulus a fifth too high. The moduli are Voigt's averages, an upper bound. Neighbours are counted within 1.32 times the cation's usual distance to its three nearest anions, and their means are over the cations. The mean bond length averages each kind of bond's median. The formation energy is from the elements' crystals and molecules, whose runs had their own cutoff and k-meshes, with no correction. The electrons' responses are plain r²SCAN's. The spectrum is of independent electrons on a finer mesh, with the empty bands raised by HSE06's shift. Tauc's line is fitted where α is 30,000 to 200,000 per cm, and no gap is given where it ends well below the cells' lowest transitions. The index is at 633 nm, from ε∞ in a finite field, with that spectrum's dispersion.", "check_against_measurements": {"summary": "Against measurements on dense films and bulk glasses of oxides and oxynitrides, this method's mean error, and its root-mean-square error in a change, were: density 1% low and 5% (45 cases); Young's modulus 18% low and 21% (29 cases); index 1% high and 3% (34 cases); dielectric constant κ 3% low and 37% (76 cases); Tauc gap 13% low and 23% (31 cases, and 1 with no value). Over amorphous materials of all sorts, they were 1% high and 2% for 50 bond lengths, and 1% high and 13% for 53 coordination numbers. No formation energy or thermal conductivity was compared.", "properties": {"density": {"bar": "met", "least_change_taken_as_resolved": "12%"}, "Young's modulus": {"bar": "missed, with an error in a change of 21% (23% among films), against a bar of 11% and 64% for predicting no change", "least_change_taken_as_resolved": "26%"}, "refractive index": {"bar": "missed, with an error in a change of 4.1% among films, against a bar of 3.5% and 19% for predicting no change", "least_change_taken_as_resolved": "7%"}, "dielectric constant κ": {"bar": "missed, with an error in a change of 37% (45% among films), against a bar of 15% and 90% for predicting no change", "least_change_taken_as_resolved": "57%"}, "Tauc gap": {"bar": "missed, with an error in a change of 23%, against a bar of 9% and 39% for predicting no change", "least_change_taken_as_resolved": "26%"}, "mean bond length": {"bar": "missed, with an error in a change of 2.7% among films, against a bar of 2% and 22% for predicting no change", "least_change_taken_as_resolved": "4%"}, "mean coordination number": {"bar": "missed, with an error in a change of 13% (15% among films), against a bar of 10% and 69% for predicting no change", "least_change_taken_as_resolved": "17%"}}}, "atoms_in_the_cell": {"B": 7, "K": 5, "O": 65, "Si": 26}, "density_g_per_cm3": 2.09, "youngs_modulus_gpa": 34.895, "mean_coordination": 4.158, "mean_bond_length_angstrom": 1.883, "formation_energy_ev_per_atom": -2.843, "bulk_modulus_gpa": 17.901, "shear_modulus_gpa": 14.848, "failures": [], "structure_from_the_learned_potential": {"cubic_cell_side_angstrom": 11.787, "positions_angstrom": {"B": [[4.339, 8.439, 1.889], [4.928, 3.895, 7.925], [1.304, 9.511, 8.307], [11.401, 0.38, 2.497], [6.94, 3.436, 9.397], [1.15, 7.046, 2.553], [11.199, 10.045, 0.931]], "K": [[2.602, 11.228, 11.155], [7.299, 3.034, 5.56], [4.809, 4.228, 11.737], [4.012, 2.099, 2.807], [6.843, 6.615, 7.201]], "O": [[0.786, 6.273, 1.48], [6.257, 10.628, 9.895], [10.049, 6.965, 3.06], [5.559, 4.305, 6.878], [3.952, 10.954, 6.33], [1.329, 3.966, 2.773], [6.342, 5.9, 1.783], [0.535, 8.24, 2.786], [2.918, 1.796, 0.45], [1.461, 8.504, 7.41], [11.171, 7.282, 10.625], [9.678, 2.279, 9.596], [7.798, 7.431, 0.137], [11.196, 6.759, 8.057], [11.085, 4.076, 1.193], [2.428, 4.62, 5.051], [0.272, 9.689, 11.734], [5.395, 8.811, 5.517], [10.292, 9.129, 1.382], [5.857, 3.815, 3.402], [11.34, 1.474, 5.939], [2.07, 10.641, 8.266], [9.017, 10.428, 5.954], [1.529, 11.553, 5.848], [4.17, 8.447, 3.245], [1.729, 4.154, 0.166], [3.534, 3.726, 8.049], [6.417, 7.971, 9.832], [0.992, 3.097, 7.503], [11.728, 3.876, 5.165], [11.031, 1.683, 2.331], [10.259, 9.445, 3.932], [7.802, 8.882, 7.732], [5.59, 8.432, 1.307], [8.852, 6.987, 9.533], [9.364, 2.26, 0.401], [6.517, 10.944, 6.608], [5.621, 3.557, 9.16], [8.697, 7.762, 5.18], [10.297, 4.869, 9.539], [8.55, 9.514, 10.477], [0.158, 0.012, 3.691], [5.585, 6.44, 4.253], [1.917, 7.907, 10.727], [1.699, 2.056, 4.507], [4.909, 9.256, 8.04], [3.25, 8.474, 1.077], [4.168, 6.501, 11.213], [8.386, 11.356, 8.419], [4.152, 9.154, 10.515], [10.144, 3.462, 7.26], [7.914, 5.512, 3.91], [0.856, 6.577, 5.849], [10.934, 8.613, 6.289], [0.253, 1.998, 11.694], [11.308, 11.304, 1.447], [2.858, 1.226, 7.656], [8.268, 0.319, 10.87], [7.677, 7.898, 2.747], [2.034, 6.56, 3.446], [7.943, 3.939, 8.568], [0.341, 9.396, 9.269], [7.308, 2.778, 10.566], [3.445, 7.123, 5.509], [2.008, 2.493, 9.837]], "Si": [[4.664, 7.709, 4.594], [0.801, 4.662, 1.39], [1.797, 2.569, 11.456], [0.451, 8.502, 10.627], [7.946, 10.336, 7.195], [7.877, 10.879, 9.888], [10.868, 2.49, 0.916], [6.339, 5.293, 3.331], [11.502, 2.992, 6.522], [6.843, 7.417, 1.433], [9.68, 9.074, 5.398], [2.204, 6.236, 5.021], [0.201, 7.591, 6.918], [5.218, 9.981, 6.627], [8.652, 1.875, 10.802], [9.554, 3.658, 8.761], [2.371, 2.661, 8.276], [7.931, 8.005, 10.405], [1.333, 3.649, 4.349], [8.566, 6.986, 3.752], [0.697, 0.82, 4.981], [2.63, 11.544, 7.029], [5.449, 9.241, 9.562], [10.388, 6.496, 9.438], [10.713, 8.423, 2.775], [3.449, 7.859, 11.307]]}}, "structure_relaxed_by_dft": {"cubic_cell_side_angstrom": 11.749, "positions_angstrom": {"B": [[4.353, 8.382, 1.889], [4.877, 3.924, 7.895], [1.315, 9.471, 8.273], [11.33, 0.394, 2.474], [6.88, 3.432, 9.367], [1.209, 7.058, 2.526], [11.138, 10.013, 0.93]], "K": [[2.5, 11.226, 11.011], [7.249, 3.009, 5.545], [4.789, 4.169, 11.736], [3.97, 2.09, 2.82], [6.792, 6.587, 7.209]], "O": [[0.821, 6.292, 1.454], [6.254, 10.589, 9.904], [10.074, 6.917, 3.096], [5.513, 4.315, 6.84], [3.953, 10.933, 6.302], [1.33, 3.974, 2.743], [6.35, 5.846, 1.773], [0.581, 8.243, 2.787], [2.865, 1.789, 0.449], [1.482, 8.46, 7.382], [11.125, 7.243, 10.596], [9.617, 2.246, 9.559], [7.811, 7.359, 0.113], [11.213, 6.68, 8.031], [11.027, 4.117, 1.199], [2.421, 4.605, 5.03], [0.256, 9.648, 11.699], [5.421, 8.791, 5.519], [10.258, 9.076, 1.402], [5.821, 3.787, 3.408], [11.277, 1.466, 5.9], [2.073, 10.612, 8.232], [9.0, 10.404, 5.948], [1.519, 11.509, 5.814], [4.208, 8.456, 3.247], [1.7, 4.162, 0.127], [3.483, 3.753, 8.032], [6.403, 7.942, 9.803], [0.957, 3.104, 7.46], [11.658, 3.878, 5.118], [10.953, 1.702, 2.332], [10.252, 9.402, 3.949], [7.773, 8.867, 7.715], [5.602, 8.368, 1.292], [8.837, 6.951, 9.448], [9.287, 2.316, 0.412], [6.511, 10.941, 6.611], [5.562, 3.585, 9.14], [8.666, 7.731, 5.174], [10.269, 4.82, 9.525], [8.552, 9.462, 10.446], [0.142, 0.008, 3.658], [5.597, 6.428, 4.231], [1.909, 7.86, 10.7], [1.677, 2.055, 4.479], [4.892, 9.26, 8.036], [3.249, 8.366, 1.095], [4.176, 6.446, 11.137], [8.377, 11.331, 8.422], [4.132, 9.118, 10.508], [10.077, 3.452, 7.223], [7.911, 5.465, 3.903], [0.853, 6.578, 5.771], [10.881, 8.578, 6.331], [0.202, 2.025, 11.656], [11.214, 11.28, 1.426], [2.839, 1.247, 7.601], [8.26, 0.302, 10.891], [7.704, 7.843, 2.719], [2.106, 6.553, 3.403], [7.894, 3.936, 8.55], [0.353, 9.353, 9.238], [7.237, 2.733, 10.517], [3.462, 7.108, 5.5], [1.956, 2.458, 9.787]], "Si": [[4.682, 7.696, 4.591], [0.797, 4.681, 1.365], [1.753, 2.571, 11.403], [0.448, 8.461, 10.599], [7.936, 10.326, 7.19], [7.875, 10.838, 9.89], [10.796, 2.531, 0.93], [6.334, 5.256, 3.327], [11.434, 2.99, 6.475], [6.859, 7.357, 1.412], [9.653, 9.036, 5.408], [2.225, 6.226, 4.984], [0.219, 7.548, 6.89], [5.219, 9.967, 6.619], [8.6, 1.868, 10.781], [9.502, 3.633, 8.732], [2.335, 2.671, 8.235], [7.929, 7.954, 10.348], [1.316, 3.651, 4.318], [8.573, 6.936, 3.751], [0.681, 0.813, 4.948], [2.623, 11.52, 6.991], [5.43, 9.213, 9.557], [10.374, 6.444, 9.398], [10.715, 8.386, 2.79], [3.441, 7.795, 11.27]]}}, "run_times": ["melt and quench on the learned potential PET-MAD-S 1.6 (with VASP's single points, to correct its pressure), 6 runs (97 to 103 atoms): 3,083 to 6,621 s each on 4 vCPUs (AMD EPYC, Intel Xeon).", "r²SCAN+rVV10 relaxation in VASP, 6 runs (97 to 103 atoms): 644 to 1,816 s each on 16 vCPUs (AMD EPYC, Intel Xeon).", "r²SCAN response to a field in VASP, 4 runs (99 to 103 atoms): 1,399 to 2,170 s each on 16 vCPUs (AMD EPYC).", "r²SCAN response to a field in VASP (again, by damped steps, as the Born charges had missed their sum rule), 3 runs (99 to 103 atoms): 1,610 to 2,695 s each on 16 vCPUs (AMD EPYC, Intel Xeon).", "r²SCAN+rVV10 force constants in VASP, 4 runs (99 to 103 atoms): 565 to 965 s each on 16 vCPUs (AMD EPYC, Intel Xeon).", "r²SCAN+rVV10 elastic constants in VASP, 6 runs (97 to 103 atoms): 777 to 1,442 s each on 16 vCPUs (AMD EPYC, Intel Xeon).", "HSE06 levels in VASP, 4 runs (99 to 103 atoms): 167 to 363 s each on 16 vCPUs (AMD EPYC, Intel Xeon).", "r²SCAN optical spectrum in VASP, 4 runs (99 to 103 atoms): 369 to 1,065 s each on 16 vCPUs (AMD EPYC, Intel Xeon)."]}